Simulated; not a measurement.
{"title": "A matched pair for the selective deposition of Ru: RuO₄, with SiMe₃(NMe₂) as the inhibitor, on Cu(111) and on SiOCH", "precursor": "RuO₄ [ruthenium tetroxide]", "inhibitor": "SiMe₃(NMe₂) [(dimethylamino)trimethylsilane]", "co-reactant": "H₂ [hydrogen]", "series": ["Selective deposition: each precursor, after SiMe₃(NMe₂) [(dimethylamino)trimethylsilane], on two surfaces. The first is bare Cu(111), and the second is methylated amorphous SiO₂ (a model of SiOCH), with 2.8 Si–CH₃ and 1.4 OH per nm²", "Selective deposition: RuO₄ [ruthenium tetroxide], after each inhibitor, on two surfaces. The first is bare Cu(111), and the second is methylated amorphous SiO₂ (a model of SiOCH), with 2.8 Si–CH₃ and 1.4 OH per nm²"], "method": "Plane-wave PAW DFT, on periodic slabs. Learned potentials quenched any glass and proposed the poses and paths, and r²SCAN+rVV10 refined the lowest, so it gives the structures, bond lengths and charges. The other functionals' energies are single points on those structures, with hybrids only where the slab has a gap. A lower pose or path may exist, and only a few sorts of first reaction were searched. On a layer those were up to three sorts at what is left of the surface, and one attack on the inhibitor.", "known_errors": "Such calculations failed our test of whether they predict a measured selectivity. A kinetic rule, which we fixed beforehand, turned their energies into a call of growth on one surface, on the other, or with no selectivity. It was right for 22 of 50 published cases (44%), where always saying “no selectivity” is right for 25. Of the 25 selective cases it got 6 and had 3 backwards, and it called 9 of the other 25 selective. Where all the functionals agreed it was right for 19 of 38. On 24 further cases it got 11, as does that same guess. This tests the slabs, the energies and that rule together, and says nothing of any one energy's accuracy. The simpler comparisons of rates that are given here weren't tested themselves, and neither they nor the methods' agreement should be read as a forecast of whether or where a film grows. Each surface is one small, ideal patch, which is taken to stay as it is. A rate is that of the most reactive site that was found, however scarce, so a face with few such sites can seem as reactive as one with many. Steps, grain boundaries, dirt, later reactions, the precursor's decomposition in the gas and the growth of nuclei are left out, so a ratio of first steps' rates isn't a film's selectivity. This method's transition states missed our check against measurements: r²SCAN+rVV10 put 18 of 19, mostly of small molecules on silicon and metals, lower against the gas than experiments do, and was off by 0.38 eV on average (76% of their mean size, or 3.7 decades in a rate at 250 °C), and rev-vdW-DF2 by 0.30 eV (59%). A second check judged r²SCAN+rVV10's mean errors by pass marks that we fixed beforehand. Its measurements are mostly of small molecules, and its desorptions mostly of weakly bound ones, near 200 K. The 55 free-energy barriers to desorption from metals were 22% off, mostly too high, which passes, but is no better than guessing one value for all (rev-vdW-DF2 was 30% off, mostly too low, and misses). Without Au and Ag r²SCAN+rVV10's error is 32%, which would miss. The 31 on bare oxides and graphite were 18% off, which passes (rev-vdW-DF2 was 29% off, and misses). The 20 prefactors of desorption were 1.5 decades off, mostly too high, which only just passes, but is no better than guessing one value for all. The 16 free-energy barriers to a first reaction on metals were 26% off, mostly too low, which misses (rev-vdW-DF2 was 26% off, mostly too low, and misses). The 14 free-energy barriers to a layer's decomposition on metals were 51% off, mostly too high, which misses, and is no better than guessing one value for all (rev-vdW-DF2 was 50% off, and misses). The worst was four times too high, in a perfect layer that left its fragments no free site, and 3 more layers gave no value. The 10 chances that a precursor reacts at a collision were 4.2 decades off, too high in 8, which misses, and is no better than guessing one value for all (rev-vdW-DF2 was 4.0 decades off, too high in 8, and misses). About half of those references are our estimates from the dose that saturates a face, whereas the calculation is for its best site. The 12 chances that H₂ or CH₄ reacts at a collision with a metal were 1.6 decades off, too high in 12, which passes (rev-vdW-DF2 was 1.0 decades off, too high in 10, and passes). The 43 full layers' densities were 27% off, which misses. On metals the outcome was right for 42 of 43 molecules that react on heating, and 18 of 27 that leave whole, which misses. Another 5 of its slowest cases hadn't ended. No rate was checked for a precursor of Mo, Ru or Hf, on a native oxide, or for any precursor on a layer. The SiOCH slab may not be in its lowest form. ", "definitions": "Energies are electronic ones, in eV, with no zero-point term. A binding energy, a top and a reaction energy count from the surface and the molecule apart, and are negative where they lie lower. A reaction's top is its highest saddle, or what stands in for one, and its products may lie higher still. Its barrier is that top above the whole molecule's bound state, as it's given. No barrier was searched between that state and the gas or a path's start, so the desorption barrier is taken as the binding's size. A reaction's values are those of the site where its path was followed, and its product may lie lower at another. A table of the fastest reaction's rates takes each method's own fastest at each temperature. But on a layer each reaction's way in from the gas was followed too, and gives the top where it's the harder step. A layer's loss counts from the intact layer, with any co-reactant apart. It's that of one of the better-held molecules, so a weaker one may go sooner, and the last ones later. A method that has no value for it is given r²SCAN+rVV10's in the fates. Those and the uptakes are a freshly dosed layer's, before any co-reactant. A star marks what is bound to the surface, and ·H a molecule or ligand that has taken up a hydrogen.", "rates": {"about": "Rates are by transition-state theory, from each named method's energies on r²SCAN+rVV10's structures, with a value for each temperature. The spread is the range of the methods' logarithms. rev-vdW-DF2 and optB88-vdW are close kin, so their agreement shows little. Gases are ideal, with their translation, rigid rotation, symmetry number and spin. Calculated vibrations are r²SCAN+rVV10's harmonic ones, of the whole molecule and of the surface's light atoms that it engages. A small imaginary one counts as real, and any under 50 cm⁻¹ is raised to that. Vibrations from the clean face are r²SCAN+rVV10's harmonic ones for the same sort of state without the inhibitor, so they leave out any entropy that crowding takes. Estimated vibrations come from a rule of ours, which turns a gas's rigid motions into soft vibrations and is fitted to calculated ones, so their prefactors are only typical ones. On 919 calculated states, most of them outside that fit, it misses the free energy's thermal part by 12% on average (about 13-fold in a rate at 280 °C), and by far more with bulky ligands, so it's shifted to match a like calculated state where there is one. Every site is taken to cover 0.2 nm², to match the calculated one, to ignore its neighbours and to trap each molecule that strikes it while it's empty. Desorption follows from that by detailed balance. “At once” marks a constant over kT/h, about 10¹³ s⁻¹, where this theory fails and no spread is given. A reaction's rate is how fast an unreacted site is converted for good, if that were its only reaction. A product can fall back until its by-product leaves, or until a further step uses it up, which is assumed to take a second. Only the time that a site spends unreacted is counted, so a rate can exceed that step's. A layer's group that leaves as a molecule counts as lost only once it's in the gas. An H atom that splits off an arriving molecule on a metal is assumed not to return. The rate includes the wait for a molecule, so it can't exceed the collisions, and methods that all reach that limit may still differ on the barrier. Tunnelling, other conformers and a weakly bound molecule's free gliding are left out, so the spread isn't the whole error. These are single steps on an ideal face, and not rates of growth.", "celsius": [150, 250, 350], "pressures_Pa": {"precursor": 10, "inhibitor": 100, "co-reactant": 100}}, "surfaces": {"Cu(111)": {"is": "bare Cu(111)", "work_function_eV": {"r²SCAN+rVV10": 4.93}}, "SiOCH": {"is": "methylated amorphous SiO₂ (a model of SiOCH), with 2.8 Si–CH₃ and 1.4 OH per nm²", "note": "This is one patch of 1.5 nm² of one glass, whose sites differ from each other and from other patches'. It has strained small rings, and hollows about 5 Å deep. Its methyls are all on top, where a real low-k film also has them inside, and often pores.", "slab's_band_edges_from_the_vacuum_eV": {"r²SCAN+rVV10": {"highest_filled": -7.73, "lowest_empty": -1.43}, "HSE06-D3(BJ)": {"highest_filled": -8.57, "lowest_empty": -1.24}}}}, "precursor_on_the_clean_surfaces": {"Cu(111)": {"cell": "0.88 nm², 64 atoms before the gas, 4×4 k-points and 540 eV", "whole_molecule": {"held_by": "9 bonds between its O and the face's Cu and 1 bond between its Ru and the face's Cu", "shortest_distances_Å": {"its O to the face's Cu": 1.97, "its Ru to the face's Cu": 2.66}, "its_most_stretched_bond": "Ru–O, by 14%", "bader_charge_of_the_bound_molecule_e": -1.94, "binding_energy_eV": {"r²SCAN+rVV10": -3.62, "rev-vdW-DF2": -2.58, "optB88-vdW": -2.7, "spread": "1.04 eV (29%)"}, "vibrations": "calculated", "desorption": {"log10_prefactor_per_second_at_250_C": 16.9, "log10_rate_constant_per_second": {"r²SCAN+rVV10": [-25.5, -17.4, -11.9], "rev-vdW-DF2": [-13.1, -7.3, -3.5], "optB88-vdW": [-14.5, -8.4, -4.4], "spread": [12.4, 10.1, 8.4]}}}, "fastest_reaction_by_r²SCAN+rVV10_at_250_C": {"equation": "RuO₄ → RuO₃* + O*", "doubts": ["Some of these results are doubtful; see the notes after them."], "sort": "scission of its Ru–O bond", "lengths_at_its_top_Å": {"Ru–O, parting": 2.71}, "bader_charge_of_the_gas's_atoms_at_its_end_e": -2.28, "barrier_eV": {"r²SCAN+rVV10": 0.81, "rev-vdW-DF2": 0.79, "optB88-vdW": 0.8, "spread": "0.02 eV (2%)"}, "top_eV": {"r²SCAN+rVV10": -2.81, "rev-vdW-DF2": -1.79, "optB88-vdW": -1.9, "spread": "1.02 eV (36%)"}, "reaction_energy_eV": {"r²SCAN+rVV10": -3.31, "rev-vdW-DF2": -2.19, "optB88-vdW": -2.28, "spread": "1.12 eV (34%)"}, "vibrations": "calculated", "log10_prefactor_per_second_at_250_C": 13.0, "notes_on_the_results": {"doubts": ["By r²SCAN+rVV10 at 250 °C its product mostly falls back, so its rate rests on the assumed further step, and would be higher if that is quicker, as when its parts move apart on the metal or one of them desorbs.", "One of its bonds parts where no saddle was located, so its saddle is that of another stage.", "Its reaction energy is that of a lower form of the product, to which no way was calculated."]}}, "log10_rate_of_the_fastest_reaction_per_site_per_second": {"r²SCAN+rVV10": [-3.0, -2.3, -1.9], "rev-vdW-DF2": [-3.9, -3.1, -2.5], "optB88-vdW": [-4.2, -3.3, -2.7], "spread": [1.2, 1.0, 0.8]}}, "SiOCH": {"cell": "1.45 nm², 109 atoms before the gas, 1×1 k-points and 540 eV", "doubts": ["Some of these results are doubtful; see the notes after them."], "whole_molecule": {"held_by": "1 hydrogen bond between its O and the face's H", "shortest_distances_Å": {"its O to the face's H": 2.04}, "bader_charge_of_the_bound_molecule_e": -0.03, "binding_energy_eV": {"r²SCAN+rVV10": -0.6, "rev-vdW-DF2": -0.48, "optB88-vdW": -0.69, "HSE06-D3(BJ)": -0.7, "ωB97M-V": -0.58, "spread": "0.22 eV (37%)"}, "vibrations": "calculated", "desorption": {"log10_prefactor_per_second_at_250_C": 15.4, "log10_rate_constant_per_second": {"r²SCAN+rVV10": [9.5, 10.7, 11.4], "rev-vdW-DF2": [11.0, 11.9, 12.5], "optB88-vdW": [8.5, 9.8, 10.7], "HSE06-D3(BJ)": [8.4, 9.8, 10.6], "ωB97M-V": [9.8, 10.9, 11.6], "spread": [2.6, 2.1, 1.9]}}}, "fastest_reaction_by_r²SCAN+rVV10_at_250_C": {"equation": "C–H* + RuO₄ → C–(RuO₄·H)*", "doubts": ["Some of these results are doubtful; see the notes after them."], "sort": "addition of the face's C–H to two of its oxo ligands", "lengths_at_its_top_Å": {"C–H, parting": 1.49, "H–O, forming": 1.12, "O–C, forming": 2.27}, "bader_charge_of_the_gas's_atoms_at_its_end_e": -1.21, "barrier_eV": {"r²SCAN+rVV10": 1.39, "rev-vdW-DF2": 1.3, "optB88-vdW": 1.37, "HSE06-D3(BJ)": 1.3, "ωB97M-V": 1.37, "spread": "0.09 eV (6%)"}, "top_eV": {"r²SCAN+rVV10": 0.78, "rev-vdW-DF2": 0.83, "optB88-vdW": 0.68, "HSE06-D3(BJ)": 0.6, "ωB97M-V": 0.79, "spread": "0.23 eV (29%)"}, "reaction_energy_eV": {"r²SCAN+rVV10": -1.36, "rev-vdW-DF2": -1.07, "optB88-vdW": -1.23, "HSE06-D3(BJ)": -2.16, "ωB97M-V": -2.54, "spread": "1.47 eV (108%)"}, "vibrations": "calculated", "log10_prefactor_per_second_at_250_C": 11.5, "notes_on_the_results": {"doubts": ["Its reaction energy is that of a lower form of the product, to which no way was calculated."]}}, "log10_rate_of_the_fastest_reaction_per_site_per_second": {"r²SCAN+rVV10": [-8.9, -7.2, -6.0], "rev-vdW-DF2": [-9.5, -7.7, -6.4], "optB88-vdW": [-7.7, -6.3, -5.2], "HSE06-D3(BJ)": [-6.7, -5.4, -4.5], "ωB97M-V": [-9.0, -7.3, -6.1], "spread": [2.8, 2.3, 1.9]}, "other_reactions": [{"equation": "O–H* + RuO₄ → O–RuO₃(OH)*", "r²SCAN+rVV10": {"top_eV": 0.74, "reaction_energy_eV": 0.54}, "notes_on_the_results": {"doubts": ["At 250 °C its product mostly falls back."]}}], "notes_on_the_results": {"doubts": ["The search for poses also met a reacted state at about -1.7 eV in r²SCAN+rVV10, below the bound molecule and every product on the surface that is given. No path to it is given, so the molecule may be held more firmly than these values and rates suggest."]}}}, "inhibitor_on_the_clean_surfaces": {"Cu(111)": {"cell": "0.88 nm², 64 atoms before the gas, 4×4 k-points and 510 eV", "whole_molecule": {"held_by": "no bond or hydrogen bond, going by distances", "shortest_distances_Å": {"its N to the face's Cu": 2.36}, "its_most_stretched_bond": "Si–N, by 4%", "bader_charge_of_the_bound_molecule_e": 0.0, "binding_energy_eV": {"r²SCAN+rVV10": -0.93, "rev-vdW-DF2": -0.66, "optB88-vdW": -0.81, "spread": "0.27 eV (29%)"}, "vibrations": "calculated", "desorption": {"log10_prefactor_per_second_at_250_C": 18.0, "log10_rate_constant_per_second": {"r²SCAN+rVV10": [7.8, 9.7, 11.0], "rev-vdW-DF2": [11.0, 12.4, "at once"], "optB88-vdW": [9.2, 10.9, 12.0], "spread": [3.2, 2.7, null]}}}, "fastest_reaction_by_r²SCAN+rVV10_at_250_C": {"equation": "SiMe₃(NMe₂) → C₅H₁₄NSi* + H*, by C–H scission", "doubts": ["Some of these results are doubtful; see the notes after them."], "sort": "scission of one of its C–H bonds", "lengths_at_its_top_Å": {"C–H, parting": 2.1}, "bader_charge_of_the_gas's_atoms_at_its_end_e": -0.26, "barrier_eV": {"r²SCAN+rVV10": 0.96, "rev-vdW-DF2": 0.87, "optB88-vdW": 0.94, "spread": "0.09 eV (9%)"}, "top_eV": {"r²SCAN+rVV10": 0.03, "rev-vdW-DF2": 0.21, "optB88-vdW": 0.13, "spread": "0.18 eV"}, "reaction_energy_eV": {"r²SCAN+rVV10": -0.37, "rev-vdW-DF2": -0.09, "optB88-vdW": -0.17, "spread": "0.28 eV (76%)"}, "vibrations": "calculated", "log10_prefactor_per_second_at_250_C": 13.2, "notes_on_the_results": {"doubts": ["By r²SCAN+rVV10 at 250 °C its H could return within a second, so its rate holds only if that H is carried off."]}}, "log10_rate_of_the_fastest_reaction_per_site_per_second": {"r²SCAN+rVV10": [0.8, 0.7, 0.7], "rev-vdW-DF2": [-1.3, -1.0, -0.8], "optB88-vdW": [-0.3, -0.2, -0.1], "spread": [2.1, 1.7, 1.5]}, "other_reactions": [{"equation": "SiMe₃(NMe₂) → SiMe₃* + NMe₂*", "r²SCAN+rVV10": {"top_eV": 0.87, "reaction_energy_eV": -0.45}}]}, "SiOCH": {"cell": "1.45 nm², 109 atoms before the gas, 1×1 k-points and 540 eV", "whole_molecule": {"held_by": "1 hydrogen bond between its N and the face's H", "shortest_distances_Å": {"its N to the face's H": 1.68}, "bader_charge_of_the_bound_molecule_e": 0.08, "binding_energy_eV": {"r²SCAN+rVV10": -0.84, "rev-vdW-DF2": -0.79, "optB88-vdW": -0.98, "HSE06-D3(BJ)": -0.88, "ωB97M-V": -0.82, "spread": "0.19 eV (23%)"}, "vibrations": "calculated", "desorption": {"log10_prefactor_per_second_at_250_C": 18.2, "log10_rate_constant_per_second": {"r²SCAN+rVV10": [9.3, 11.0, 12.2], "rev-vdW-DF2": [9.9, 11.5, 12.6], "optB88-vdW": [7.6, 9.7, 11.0], "HSE06-D3(BJ)": [8.8, 10.6, 11.8], "ωB97M-V": [9.5, 11.2, 12.3], "spread": [2.3, 1.8, 1.6]}}}, "fastest_reaction_by_r²SCAN+rVV10_at_250_C": {"equation": "O–H* + SiMe₃(NMe₂) → O–SiMe₃* + HNMe₂", "sort": "exchange of its NMe₂ with the face's O–H", "lengths_at_its_top_Å": {"O–H, parting": 1.65, "H–N, forming": 1.05, "Si–O, forming": 2.31}, "barrier_eV": {"r²SCAN+rVV10": 0.56, "rev-vdW-DF2": 0.52, "optB88-vdW": 0.49, "HSE06-D3(BJ)": 0.58, "ωB97M-V": 0.5, "spread": "0.09 eV (16%)"}, "top_eV": {"r²SCAN+rVV10": -0.28, "rev-vdW-DF2": -0.27, "optB88-vdW": -0.49, "HSE06-D3(BJ)": -0.3, "ωB97M-V": -0.32, "spread": "0.22 eV (79%)"}, "reaction_energy_with_the_by_product_in_the_gas_eV": {"r²SCAN+rVV10": -1.0, "rev-vdW-DF2": -0.93, "optB88-vdW": -1.06, "HSE06-D3(BJ)": -1.07, "ωB97M-V": -1.02, "spread": "0.14 eV (14%)"}, "desorption_barrier_of_the_by_product_eV": {"r²SCAN+rVV10": 0.41, "rev-vdW-DF2": 0.4, "optB88-vdW": 0.57, "HSE06-D3(BJ)": 0.46, "ωB97M-V": 0.45, "spread": "0.17 eV (41%)"}, "vibrations": "calculated", "log10_prefactor_per_second_at_250_C": 11.9}, "log10_rate_of_the_fastest_reaction_per_site_per_second": {"r²SCAN+rVV10": [0.6, 0.3, 0.0], "rev-vdW-DF2": [0.5, 0.2, 0.0], "optB88-vdW": [3.0, 2.2, 1.7], "HSE06-D3(BJ)": [0.8, 0.4, 0.2], "ωB97M-V": [1.1, 0.6, 0.4], "spread": [2.5, 2.0, 1.7]}}}, "inhibitor_layers": {"Cu(111)": {"form": "a layer of SiC₅H₁₄N from SiMe₃(NMe₂), held by C–Cu bonds (SiMe₃(NMe₂) → SiC₅H₁₄N* + ½ H₂)", "height_Å": 6.2, "bonds_to_the_face": {"C–Cu": {"for_each_molecule": 1.5, "mean_Å": 2.17}, "N–Cu": {"for_each_molecule": 0.2, "mean_Å": 2.19}}, "share_of_the_face_hidden_from_above": 0.98, "widest_opening_from_above_Å": 0.5, "widest_opening_with_one_missing_Å": 5.2, "energy_of_adding_the_first_eV": {"r²SCAN+rVV10": -0.1, "rev-vdW-DF2": 0.21, "optB88-vdW": 0.15, "spread": "0.31 eV (310%)"}, "notes_on_the_results": {"doubts": ["By r²SCAN+rVV10 this form wouldn't be taken up in 100 s at 100 Pa and then stay for a second, between 100 and 300 °C, so the layer may not form.", "At 200 °C, with the inhibitor at 100 Pa and what it gives off at 0.1 Pa, this layer's free energy is about 2.2 eV a cell above that of the clean face, by r²SCAN+rVV10 and a lone molecule's thermal terms. So it would fill only with more of the inhibitor, or less of that gas."]}}, "SiOCH": {"form": "a layer of SiC₃H₉ from SiMe₃(NMe₂), held by Si–O bonds, in place of some of the face's H (SiMe₃(NMe₂) + H* → SiC₃H₉* + C₂H₇N)", "doubts": ["Some of these results are doubtful; see the notes after them."], "molecules_in_the_cell": 1, "molecules_per_nm2": 0.7, "height_Å": 3.1, "bonds_to_the_face": {"Si–O": {"for_each_molecule": 1.0, "mean_Å": 1.65}}, "share_of_the_face_hidden_from_above": 0.2, "widest_opening_from_above_Å": 10.4, "face's_protons_left_in_the_cell": {"O–H": 1}, "energy_of_adding_the_first_eV": {"r²SCAN+rVV10": -1.0, "rev-vdW-DF2": -0.94, "optB88-vdW": -1.09, "HSE06-D3(BJ)": -1.1, "ωB97M-V": -1.03, "spread": "0.16 eV (16%)"}, "loss_by_H₂": {"equation": "C₃H₉Si* + H₂ → C₃H₁₀Si + H*", "top_eV": {"r²SCAN+rVV10": 2.55, "rev-vdW-DF2": 2.48, "optB88-vdW": 2.53, "HSE06-D3(BJ)": 2.57, "ωB97M-V": 2.67, "spread": "0.19 eV (7%)"}, "reaction_energy_with_the_by_product_in_the_gas_eV": {"r²SCAN+rVV10": 1.37, "rev-vdW-DF2": 1.31, "optB88-vdW": 1.5, "HSE06-D3(BJ)": 1.38, "ωB97M-V": 1.38, "spread": "0.19 eV (14%)"}, "vibrations": "calculated", "log10_rate_per_molecule_per_second": {"r²SCAN+rVV10": [-27.3, -21.4, -17.4], "rev-vdW-DF2": [-26.5, -20.7, -16.8], "optB88-vdW": [-27.1, -21.2, -17.2], "HSE06-D3(BJ)": [-27.5, -21.5, -17.5], "ωB97M-V": [-28.8, -22.6, -18.4], "spread": [2.3, 1.9, 1.6]}}, "notes_on_the_results": {"doubts": ["The layer that we call full hides 20% of the face, not counting the face's own groups, and has an opening 10.4 Å wide. One more molecule can be added, and only our criterion on its energy stops the layer there."]}}}, "precursor_on_a_full_layer": {"Cu(111)": "It wasn't calculated, since this layer isn't shown to stay at any of these temperatures, by any of the methods.", "SiOCH": {"cell": "1.45 nm², with 121 atoms in the slab and its layer, 1×1 k-points and a cutoff of 540 eV", "not_searched": ["The clean face's reaction O–H* + RuO₄ → O–RuO₃(OH)* wasn't searched here."], "whole_molecule": {"held_by": "no bond or hydrogen bond, going by distances", "shortest_distances_Å": {"its Ru to the face's O": 3.45}, "height_of_its_Ru_above_the_undisturbed_layer's_highest_heavy_atom_Å": -3.1, "bader_charge_of_the_bound_molecule_e": -0.05, "binding_energy_eV": {"r²SCAN+rVV10": -0.6, "rev-vdW-DF2": -0.47, "optB88-vdW": -0.7, "HSE06-D3(BJ)": -0.69, "ωB97M-V": -0.58, "spread": "0.23 eV (38%)"}, "vibrations": "estimated", "desorption": {"log10_prefactor_per_second_at_250_C": 15.4, "log10_rate_constant_per_second": {"r²SCAN+rVV10": [9.6, 10.7, 11.5], "rev-vdW-DF2": [11.1, 11.9, 12.5], "optB88-vdW": [8.4, 9.8, 10.7], "HSE06-D3(BJ)": [8.5, 9.9, 10.7], "ωB97M-V": [9.8, 10.9, 11.6], "spread": [2.7, 2.1, 1.8]}}}, "fastest_reaction_by_r²SCAN+rVV10_at_250_C": {"equation": "[C₃H₈Si]H* + RuO₄ → [C₃H₈Si]ORuO₂(OH)*, where the inhibitor's group is in square brackets", "doubts": ["Some of these results are doubtful; see the notes after them."], "sort": "an attack at a C–H bond of the inhibitor's, whose carbon is bonded to Si", "lengths_at_its_top_Å": {"C–H, parting": 1.46, "H–O, forming": 1.12, "C–O, forming": 2.33}, "barrier_eV": {"r²SCAN+rVV10": 1.36, "rev-vdW-DF2": 1.3, "optB88-vdW": 1.42, "HSE06-D3(BJ)": 1.36, "ωB97M-V": 1.35, "spread": "0.12 eV (9%)"}, "top_eV": {"r²SCAN+rVV10": 0.76, "rev-vdW-DF2": 0.82, "optB88-vdW": 0.72, "HSE06-D3(BJ)": 0.67, "ωB97M-V": 0.77, "spread": "0.15 eV (20%)"}, "vibrations": "calculated and estimated", "log10_prefactor_per_second_at_250_C": 11.7, "notes_on_the_results": {"doubts": ["Its saddle wasn't followed down to the reactants and the products."]}}, "log10_rate_of_the_fastest_reaction_per_site_per_second": {"r²SCAN+rVV10": [-8.3, -6.7, -6.5], "rev-vdW-DF2": [-9.1, -8.4, -9.1], "optB88-vdW": [-7.5, -6.8, -7.7], "HSE06-D3(BJ)": [-7.2, -5.8, -4.8], "ωB97M-V": [-8.4, -6.8, -5.6], "spread": [1.9, 2.6, 4.3]}, "other_reactions": [{"equation": "C–H* + RuO₄ → C–(RuO₄·H)*", "r²SCAN+rVV10": {"top_eV": 0.78}}]}}, "precursor_on_a_layer_with_one_molecule_missing": {"Cu(111)": "It wasn't calculated, since this layer isn't shown to stay at any of these temperatures, by any of the methods.", "SiOCH": "The cell holds one molecule, so this is the clean surface."}, "comparison": {"about": "These are calculated steps on ideal slabs, and no forecast of whether or where a film grows, even where the methods agree. A rule that we built on such steps called 22 of 50 published cases of selective deposition rightly (44%), where always saying “no selectivity” gets 25. What follows comes from the same states as the rates above. The precursor's uptake is how often an empty site gains it for at least a second. Where the bound molecule stays that long, every collision is assumed to count, less any that a calculated saddle before that state turns back. Otherwise it's the collisions times the chance of its likeliest reaction that leaves its central atom there. It has a range where a product can fall back or carry that atom off, or where the whole molecule, if it ignored its neighbours, would fill most sites but leaves within a second, as the further step that uses that state up takes a second or no time. Where r²SCAN+rVV10 has a by-product leave within that second, its calculated exit is the further step, and gives no range. By our own criterion the inhibitor stays where a lone molecule takes the layer's form within 100 s at 100 Pa, and then can't return to the gas within a second. A form that loses an H to a metal, or an acidic one to a bare metallic nitride's N or a metal's adsorbed O (whose hop to the metal is assumed), stays instead unless it's over 0.2 eV uphill in free energy, with that H adsorbed or gone as H₂ at 0.1 Pa, and always where we lack the H's energy. The layer is then taken to be complete, unless heat removes one of its molecules, or takes one over the top of a scission on a metal (other than a β hydrogen's), within a second, which may only thin it, and the precursor then has no rate. Nor has it where a form that wouldn't last crosses such a top, or loses one of two fragments other than H, sooner than it returns to the gas. Otherwise, where no form stays the surface is taken to be clean, though a few molecules may still break there, and where only another form does, whose layer wasn't calculated, the precursor has no rate. A layer is full by our own cut-off on what a further molecule gains, and a missing molecule's site is as it was before the inhibitor came. Further bonds, cross-links and reactions of a molecule's leftover ligands are left out, and only a few sorts of loss were searched. A form that has given off a by-product is assumed not to return, though on a hydroxylated oxide it might, by taking a neighbouring OH's proton.", "the_inhibitor's_fate": {"Cu(111)": {"r²SCAN+rVV10": ["doesn't stay", "doesn't stay", "doesn't stay"], "rev-vdW-DF2": ["doesn't stay", "doesn't stay", "doesn't stay"], "optB88-vdW": ["doesn't stay", "doesn't stay", "doesn't stay"]}, "SiOCH": {"note": "These leave out its decomposition, which has no calculated rate.", "r²SCAN+rVV10": ["stays", "stays", "stays"], "rev-vdW-DF2": ["stays", "stays", "stays"], "optB88-vdW": ["stays", "stays", "stays"], "HSE06-D3(BJ)": ["stays", "stays", "stays"], "ωB97M-V": ["stays", "stays", "stays"]}}, "log10_of_the_precursor's_uptake_on_Cu(111)_over_that_on_SiOCH": {"without the inhibitor": {"r²SCAN+rVV10": [13.2, 11.5, 10.2], "rev-vdW-DF2": [13.8, 11.9, 10.6], "optB88-vdW": [12.0, 10.5, 9.5], "spread": [1.8, 1.4, 1.1]}}, "at_250_C": {"the inhibitor": "By r²SCAN+rVV10, on Cu(111) the inhibitor doesn't stay, and on SiOCH it stays. On SiOCH one more molecule would still lower the free energy, by about 0.4 eV, so a real layer may be denser, and may block better. On SiOCH the layer that we call full hides only 20% of the face, not counting any groups of the face's own. On SiOCH no rate is given for the layer's loss by heat.", "without the inhibitor": "By r²SCAN+rVV10, on Cu(111) the precursor binds by 3.6 eV and stays, and is assumed to be taken up at every collision, which is an upper limit, as any barrier on its way in is left out. On SiOCH the precursor is taken up by reacting (C–H* + RuO₄ → C–(RuO₄·H)*), at about 10^-7 s⁻¹. On SiOCH a reaction whose path wasn't found could be faster. Its calculated uptake is at least tenfold faster on Cu(111) by all 3 methods."}}, "run_times": {"about": "Measured hours of all the calculations that this pair draws on, most of which other records share. A card is a GPU.", "programs": ["dft", "dft", "PET-MAD-S 1.6.0", "simple-dftd3 1.7"], "r²SCAN+rVV10": {"core_hours": 821.95}, "rev-vdW-DF2": {"core_hours": 57.86}, "optB88-vdW": {"core_hours": 58.77}, "HSE06-D3(BJ)": {"core_hours": 0.28, "card_hours": 0.17}, "ωB97M-V": {"core_hours": 0.76, "card_hours": 0.34}, "searches, and other runs": {"core_hours": 254.16, "card_hours": 0.13}}}